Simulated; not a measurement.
{"formula": "FeAs2O6", "space_group": "C2/m", "property": "band gap and magnetic moments under pressure", "method": {"name": "r²SCAN+U (U = 2.5 eV on Fe), from cells of slightly less and more volume with the shape and atoms relaxed, at 0 K", "program": "dft", "known_error": "In our tests of r²SCAN on nine mostly stiff crystals without moments, the gap's dE/d ln V was on average 1.0 eV from the measured one and its dE/dP 7 meV per GPa, though a soft crystal's error per GPa can be many times that, and those tests say nothing of a magnet's slopes."}, "notes": ["The remaining notes are on the crystal's structure and ground state.", "In our tests on oxides, the gap in r²SCAN with a U missed measured ones by 0.5 eV on average, and was about as often too wide as too narrow.", "r²SCAN+U can choose the wrong magnetic order, or give one to a crystal that really has none.", "With a U, an order of the d orbitals can distort a crystal far more than it really does."], "caution": "Some of these results are doubtful; see the notes after them.", "structure": {"cell": {"a": 4.809, "b": 8.278, "c": 4.603, "beta": 90.14}, "sites": [["Fe", "2a", 0, 0, 0], ["As", "4h", 0, 0.3331, 0.5], ["O", "4i", 0.3658, 0, 0.2795], ["O", "8j", 0.1831, 0.1822, 0.7195]], "relaxed_in": "r²SCAN+U (U = 2.5 eV on Fe)", "starting_structure": "a calculated one, made by putting other elements into a structure from the Materials Project or the Crystallography Open Database and relaxing it with the learned potential PET-OMat"}, "values": {"gap_slope_with_pressure_meV_per_GPa": 6.6, "gap_slope_with_log_volume_eV": -0.99, "least_direct_gap_slope_with_log_volume_eV": -1.01, "log_moment_slope_with_log_volume": 0.02, "hydrostatic_bulk_modulus_GPa": 150}, "ground_state": {"method": "r²SCAN+U", "program": "dft", "energy_above_hull_meV_per_atom": 0, "band_gap_eV": 1.87, "magnetic_order": "antiferromagnetic"}, "notes_on_the_results": {"notes": ["With 2% less and more volume (steps of 0.02 in ln V), and the shape and atoms relaxed, in the same magnetic order, the pressure changes by +3.16 and −2.85 GPa, which is a bulk modulus of 150 GPa. Each 1% of volume changes a by 0.19%, b by 0.20% and c by 0.61%, and the angles too.", "The r²SCAN+U gap changes by +24 meV when squeezed and by −16 meV when stretched, so dE/d ln V is −0.99 eV and dE/dP is 6.6 meV per GPa.", "The gap stays direct, so the least direct gap has nearly the same slope.", "The integral of the spin density's size, which is 0.44 μB per atom, changes by −0.03% when squeezed and by +0.03% when stretched, so d ln m/d ln V is 0.02.", "A slope of under 1 eV in the volume is within the method's error, so even its sign is unsure.", "The remaining notes are on the crystal's structure and ground state.", "The crystal's structure is within 0.1 Å of space group P-31m.", "The crystal's relaxation began in space group P-31m with 9 atoms in the primitive cell, and didn't keep that symmetry.", "Learned potentials relaxed some other structures of this formula and put them higher, and DFT didn't calculate them, so one may still be lower."]}, "run_times": {"this_property": ["r²SCAN+U relaxation in a fixed cell, 7 runs (18 atoms, 192 k-points, spin-polarised): from 17 s (2 steps) to 3.2 min (4 steps) on 16 vCPUs (AMD EPYC), summing to 6.7 min.", "r²SCAN+U single point with band energies, 3 runs (18 atoms, 192 k-points, bands at 55 k-points, spin-polarised): 18 to 21 s each on 16 vCPUs (AMD EPYC), summing to 60 s.", "Together these used 2.0 vCPU-hours."]}}